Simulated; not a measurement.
{"formula": "AgInS2", "space_group": "R3m", "property": "spin–orbit splittings at the band edges", "method": {"name": "r²SCAN with spin–orbit coupling", "program": "dft", "known_error": "In our tests on 11 semiconductors with no atom heavier than tellurium, r²SCAN's split-off energies were typically 5% under the measured ones (in Carrier and Wei, arXiv:cond-mat/0403409), while its gaps are usually too narrow, and its spin splittings have had only one test against measurement (Sakano et al., arXiv:1205.3005)."}, "notes": ["The bands, and so the gap, were made self-consistent with spin–orbit coupling, with no atom moved.", "Coordinates of k are in the reciprocal axes of the conventional cell.", "The remaining notes are on the crystal's structure and ground state.", "r²SCAN puts Cu's and Ag's filled d levels too high, so such a compound's gap is typically 0.6 to 1.1 eV too narrow, and can close."], "values": {"r²SCAN_gap_without_the_coupling_eV": 1.01, "r²SCAN_gap_with_the_coupling_eV": 0.99, "valence_top_at": "near k = (0, 0.22, 1.03)", "conduction_bottom_at": "Γ", "valence_spin_splitting_meV": 28, "conduction_spin_splitting_meV": 0, "conduction_spin_splitting_coefficient_α_eV_Å": 0.09}, "measured": ["Measured on AgInS2 (phase not stated): band gap 1.9 eV.", "Measured on AgInS2 (orthorhombic): band gap 1.98 eV (bulk value).", "Measured on AgInS2 (tetragonal chalcopyrite, I-42d): band gap 1.87 eV."], "structure": {"cell": {"a": 3.825, "c": 20.758}, "sites": [["Ag", "3a", 0, 0, 0], ["In", "3a", 0, 0, 0.1519], ["S", "3a", 0, 0, 0.4098], ["S", "3a", 0, 0, 0.8832]], "relaxed_in": "r²SCAN", "starting_structure": "a calculated one from the Materials Project"}, "ground_state": {"method": "r²SCAN", "program": "dft", "energy_above_hull_meV_per_atom": 59, "magnetic_order": "none"}, "notes_on_the_results": {"notes": ["Without the coupling, neither edge is a threefold level that lies clear of the other bands, so no split-off energy is given.", "Spins at the valence edge: the band's two branches lie 28 meV apart. The edge is a valley away from the k-points at which time reversal makes them meet, so it has no linear coefficient. Of such points the band comes nearest to the edge at the zone-boundary point k = (0, 0.5, 1), 86 meV lower, near which its branches part by 2αk, with α of 0.17 eV Å along [1 0 0], 0.06 roughly along [1 2 0], and next to nothing at right angles to both.", "Spins at the conduction edge: the band's two branches lie within 1 meV of each other. Near Γ they part by 2αk, with a linear coefficient α of 0.09 eV Å across [0 0 1] and next to nothing along it. The spins circle round the point at right angles to k, in Rashba's pattern. Their component along any one axis makes up at most 50% of their squared length, with each direction of k weighted by its splitting squared. Rashba's pattern makes up 100% of the spins' squared length, with the same weights.", "The remaining notes are on the crystal's structure and ground state.", "The crystal lies 59 meV per atom above another structure of this formula, a measured one (COD 1509402) in space group I-42d."]}, "run_times": {"this_property": ["r²SCAN+SOC single point with band energies (4 atoms, 108 k-points, with a search for the band edges over many further k-points): 10 s on 16 vCPUs (AMD EPYC)."]}}